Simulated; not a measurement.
{"formula": "BiScO3", "space_group": "Pnma", "property": "large polarons", "method": {"name": "r²SCAN, by Fröhlich's model and Feynman's solution of it, from the band masses, the Born charges and the vibrations at Γ", "program": "dft", "known_error": "In our tests on six simple semiconductors and halides, the electrons' coupling lay within 20% of the value that follows from measurements in five (listed by Devreese, arXiv:cond-mat/0004497) and was half of it in CuCl (whose measured phonon we took from memory), and holes, edges of d or f bands and compounds of Pb, Bi or Po weren't tested."}, "notes": ["Spin–orbit coupling is left out. Where an edge is made of the levels of Bi, other than s levels, it can change that carrier's mass severalfold, and the other values change with the mass.", "Masses are in electron masses, at the polar phonons' energy from each band edge, and α is the Fröhlich coupling. The model leaves out short-range forces, which can trap a carrier whatever its α.", "Here k is in the reciprocal vectors of the cell that is given.", "The remaining notes are on the crystal's structure and ground state.", "With spin–orbit coupling a gap in r²SCAN is usually too narrow, so it needn't be nearer the real one than the gap without."], "caution": "The crystal's structure or ground state is in some doubt; see the notes after the results.", "structure": {"cell": {"a": 11.66, "b": 16.195, "c": 5.834}, "sites": [["Bi", "4c", 0.111, 0.25, 0.1883], ["Bi", "4c", 0.3792, 0.25, 0.8206], ["Bi", "8d", 0.1349, 0.0007, 0.321], ["Sc", "8d", 0.1212, 0.1251, 0.7542], ["Sc", "8d", 0.1285, 0.6247, 0.7509], ["O", "4c", 0.1626, 0.25, 0.8207], ["O", "4c", 0.3255, 0.25, 0.1829], ["O", "8d", 0.0092, 0.1482, 0.0369], ["O", "8d", 0.015, 0.6543, 0.4661], ["O", "8d", 0.0815, 0.5007, 0.6852], ["O", "8d", 0.233, 0.1043, 0.4671], ["O", "8d", 0.2551, 0.0927, 0.9731]], "relaxed_in": "r²SCAN", "starting_structure": "a measured one from the Crystallography Open Database"}, "values": {"electron_frohlich_coupling": 2.05, "electron_polaron_binding_meV": 112, "electron_polaron_mass_m_e": 0.83, "hole_frohlich_coupling": 3.96, "hole_polaron_binding_meV": 220, "hole_polaron_mass_m_e": 7.6, "mean_longitudinal_polar_phonon_meV": 52}, "ground_state": {"method": "r²SCAN", "program": "dft", "energy_above_hull_meV_per_atom": 25, "magnetic_order": "none"}, "notes_on_the_results": {"notes": ["ε∞ is 5.27 and ε₀ is 39.7, and 1/ε∞ − 1/ε₀, as a mean over directions, is 0.163. The longitudinal polar modes that screen most lie between 12 and 79 meV. One mean stands for them only roughly.", "Electrons, at Γ: the conductivity mass is 0.55, and α uses ⟨√m⟩² = 0.55. Summed over the polar modes, α is 2.05, and with a mean phonon of 53 meV the length √(ħ/2mω) is 11.4 Å. The polaron is bound by 112 meV, and its mass is 0.83.", "Holes, at the zone-boundary point k = (0, 0, 0.5): the conductivity mass is 3.0, and α uses ⟨√m⟩² = 2.0, over 2 bands. Summed over the polar modes, α is 3.96, and with a mean phonon of 53 meV the length √(ħ/2mω) is 6.0 Å. The polaron is bound by 220 meV, and its mass is 7.6. The bands' mixing, which is left out, would make the polaron heavier. So heavy a carrier, with so short a length, may really be a small polaron, which this model doesn't describe.", "Each band within 0.12 eV of an edge is calculated out to 0.4 Å⁻¹ from it, and interpolated smoothly between the calculated directions. The conductivity mass is from the carriers' mean squared speed in those bands, by Boltzmann's weights. Their kT is set to two fifths of the phonons' energy, so that a parabolic band's current would be carried at that energy.", "For the coupling and the range of masses, a band is taken as a parabola in each direction, which understates α and the polaron's mass where it flattens further out. Where it doesn't reach the phonons' energy, the parabola is fitted where it comes nearest to that, and is rough. In the coupling, a split-off band counts by its Boltzmann factor at 300 K, or is left out if it's over 0.04 eV away and flat in some direction. A polaron's mass is the conductivity mass times the factor that Feynman's whole solution gives for the ellipsoid that best fits its band.", "The remaining notes are on the crystal's structure and ground state.", "The ground state's band edges weren't searched for again with spin–orbit coupling, so its gap with that may be too wide.", "Without spin–orbit coupling, a wide gap in r²SCAN of an oxide of Bi is typically within about 10% of the measured edge of absorption."]}, "run_times": {"this_property": ["r²SCAN DFPT Γ-point phonons, permittivity and Born charges with their ground state (80 atoms, 8 k-points, further k-points of its own for the field's response): 9.0 min on 16 vCPUs (AMD EPYC).", "r²SCAN DFPT Γ-point phonons with their ground state (80 atoms, 40 k-points): 31 min on 16 vCPUs (AMD EPYC).", "r²SCAN single point with band energies, 2 runs (80 atoms, 8 k-points, bands at 56 k-points): 1.9 min each on 16 vCPUs (Intel Xeon).", "Together these used 12 vCPU-hours."]}}